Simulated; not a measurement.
{"formula": "BaCrO4", "space_group": "Pnma", "property": "relaxed structure and ground state", "method": {"name": "PBE", "program": "dft", "in_general": "The crystal is relaxed with density functional theory in a plane-wave PAW code, using PBE, a GGA functional, with spin. DFT starts from a learned potential's guess (PET-MAD or PET-OMat) where that lies near the starting structure, and from the starting structure too where the guess goes far. A few collinear magnetic orders are tried wherever a moment survives, and the relaxation keeps the starting symmetry unless such an order lowers it. All this is at 0 K, for perfectly ordered crystals, without zero-point energy, spin–orbit coupling, a Hubbard U or long-range dispersion forces."}, "structure": {"cell": {"a": 9.13, "b": 5.679, "c": 7.419}, "sites": [["Ba", "4c", 0.1829, 0.25, 0.1552], ["Cr", "4c", 0.0572, 0.25, 0.6909], ["O", "4c", 0.1816, 0.25, 0.5305], ["O", "4c", 0.39, 0.25, 0.8902], ["O", "8d", 0.08, 0.0122, 0.8186]], "relaxed_in": "PBE", "starting_structure": "a calculated one from the Materials Project", "before_relaxation": {"space_group": "Pnma", "cell": {"a": 9.153, "b": 5.537, "c": 7.364}, "sites": [["Ba", "4c", 0.1839, 0.25, 0.1549], ["Cr", "4c", 0.0573, 0.25, 0.6943], ["O", "4c", 0.1804, 0.25, 0.5324], ["O", "4c", 0.3895, 0.25, 0.8832], ["O", "8d", 0.0817, 0.0083, 0.8226]]}}, "values": {"volume_Å3_per_atom": 16.03, "density_g_per_cm3": 4.37, "formation_energy_eV_per_atom": -2.445, "band_gap_eV": 2.87, "least_direct_gap_eV": 2.91, "magnetic_order": "none"}, "notes_on_the_results": {"notes": ["Relaxed BaCrO₄: space group Pnma, 24 atoms in the primitive cell, 16.03 Å³ per atom, 4.37 g/cm³", "Neighbours: Ba has 12 O at 2.73 to 3.40 Å. Cr has 4 O (1 at 1.64, 1 at 1.65 and 2 at 1.66 Å) [CrO₄ tetrahedron]. O1 has 1 Cr at 1.65 Å and 3 Ba (1 at 2.78 and 2 at 3.23 Å). O2 has 1 Cr at 1.64 Å and 3 Ba (1 at 2.73 and 2 at 3.40 Å). O3 has 1 Cr at 1.66 Å and 3 Ba (1 at 2.83, 1 at 2.89 and 1 at 2.99 Å). The shortest Ba–Cr distance is 3.63 Å.", "Formation energy: −2.445 eV per atom, from bcc Ba (space group Im-3m), antiferromagnetic bcc Cr (space group Im-3m) and O₂ molecules.", "Magnetism: no moments survive from a start with parallel spins.", "Band gap (PBE): 2.87 eV, indirect, from the zone-boundary point k = (0.5, 0, 0.5) to Γ. The least direct gap is 2.91 eV, at Γ. Here k is in the reciprocal axes of the conventional cell."]}, "run_times": {"this_calculation": ["PBE single point, 2 runs (24 atoms): 22 s (96 k-points) and 55 s (24 k-points, spin-polarised) on 4 vCPUs (Intel Xeon).", "PBE relaxation (24 atoms, 24 k-points, 8 steps): 89 s on 4 vCPUs (Intel Xeon).", "PBE single point with band energies (24 atoms, 24 k-points, bands at 55 k-points): 6 s on 16 vCPUs (AMD EPYC).", "PBE single point with band energies (24 atoms, 24 k-points, bands at 20 k-points): 23 s on 4 vCPUs (Intel Xeon).", "Together these used 14 vCPU-minutes."]}}